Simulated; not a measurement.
{"formula": "Cs2CeHgCl6", "space_group": "Pmmn", "property": "electric field gradients and quadrupole couplings", "method": {"name": "r²SCAN+rVV10", "program": "dft", "known_error": "These runs use's own PAW data, which differ from the ground state's."}, "notes": ["The gradients are for atoms at rest. Vzz is the tensor's principal value of largest size. A coupling is the size of eQVzz/h, for the isotope's tabulated quadrupole moment Q (Stone, IAEA, INDC(NDS)-0833, 2021). A site's number counts its element's sites in the structure's order.", "Spin–orbit coupling is left out, which can move the gradients at and beside Ce and Hg. In our tests it moved some heavy elements' by next to nothing, and Bi's in Bi₂Se₃ by over half.", "We haven't compared a gradient at Hg with measurement, so the known error doesn't cover it."], "caution": "Some of these results are doubtful; see the notes after them.", "structure": {"origin_choice": 2, "cell": {"a": 7.397, "b": 11.126, "c": 9.367}, "sites": [["Cs", "4e", 0.25, 0.5092, 0.1985], ["Ce", "2a", 0.25, 0.25, 0.8157], ["Hg", "2b", 0.25, 0.75, 0.6733], ["Cl", "4e", 0.25, 0.0136, 0.8255], ["Cl", "4f", 0.0025, 0.25, 0.0184], ["Cl", "4f", 0.5068, 0.25, 0.6239]], "relaxed_in": "r²SCAN+rVV10", "starting_structure": "a calculated one from the Alexandria database"}, "values": {"sites": {"Cs": {"Vzz_1e21_V_per_m2": 4.26, "asymmetry": 0.47, "isotope": "133Cs", "quadrupole_coupling_size_MHz": 0.353, "highest_NQR_line_MHz": 0.074}, "Ce": {"Vzz_1e21_V_per_m2": null}, "Hg": {"Vzz_1e21_V_per_m2": 4.46, "asymmetry": 0.87, "Vzz_axis": "along a", "isotope": "201Hg", "quadrupole_coupling_size_MHz": 41.8, "highest_NQR_line_MHz": 23.4}, "Cl1": {"Vzz_1e21_V_per_m2": 2.81, "asymmetry": 0.34, "isotope": "35Cl", "quadrupole_coupling_size_MHz": 5.55, "highest_NQR_line_MHz": 2.83}, "Cl2": {"Vzz_1e21_V_per_m2": 2.79, "asymmetry": 0.02, "isotope": "35Cl", "quadrupole_coupling_size_MHz": 5.5, "highest_NQR_line_MHz": 2.75}, "Cl3": {"Vzz_1e21_V_per_m2": 3.15, "asymmetry": 0.23, "isotope": "35Cl", "quadrupole_coupling_size_MHz": 6.22, "highest_NQR_line_MHz": 3.14}}}, "ground_state": {"method": "r²SCAN+rVV10", "program": "dft", "energy_above_hull_meV_per_atom": 148, "magnetic_order": "none"}, "notes_on_the_results": {"notes": ["In 10²¹ V/m², Vzz comes out as +0.77 (asymmetry 0.97) at Ce. That isn't given as a value, since the f shell may be partly filled, and this calculation can't be relied on for which of its orbitals are filled.", "Where the asymmetry is near 1, Vzz's sign and axis say little.", "The remaining notes are on the crystal's structure and ground state.", "The crystal's strongest bonds, judged by their lengths, formed layers before its relaxation, and now form a three-dimensional network.", "At its size, the gap in r²SCAN+rVV10 is typically 20 to 40% too narrow, by our tests, and can be under half the real one."]}, "run_times": {"this_property": ["r²SCAN+rVV10 single point with electric field gradients (20 atoms, 60 k-points): 2.0 min on 4 vCPUs (Intel Xeon)."]}}